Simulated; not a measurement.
{"formula": "EuGeS3", "space_group": "P-1", "property": "effective masses", "method": {"name": "r²SCAN+rVV10 without spin–orbit coupling or phonons, as the bare bands' conductivity masses, averaged over each edge's carriers at 300 K", "program": "The DFT code and BoltzTraP2 26.3.1", "known_error": "We have no test on magnets or on bands as narrow as its holes', whose masses depend strongly on the functional, and whose real carriers often hop as small polarons."}, "notes": ["A carrier's mass is the harmonic mean over directions.", "The distance to the next band is the least at one k-point, among the states within 0.1 eV of the edge.", "A density-of-states mass is that of one band with both spins which would hold as many carriers.", "Spin–orbit coupling on its heavy atoms can change the masses markedly.", "The moments are held in their order, which a real crystal may have lost at 300 K. Another order, even of nearly the same energy, can halve or double a heavy mass.", "Values are capped at 50 mₑ. A heavier mass is only rough, and the interpolation's noise can make it far too light.", "r²SCAN+rVV10 puts europium's filled 4f states too high, so the holes here may be theirs where a real crystal's aren't.", "Coordinates of k are in the reciprocal axes of the conventional cell.", "The remaining notes are on the crystal's structure and ground state.", "r²SCAN can make the volume of a compound of divalent Eu 5% too small.", "r²SCAN puts europium's filled 4f states too high, so the real gap may be much wider than r²SCAN's.", "r²SCAN+rVV10 can choose the wrong magnetic order, or give one to a crystal that really has none."], "caution": "Some of these results are doubtful; see the notes after them.", "structure": {"cell": {"a": 8.329, "b": 8.383, "c": 11.667, "alpha": 69.24, "beta": 80.62, "gamma": 75.88}, "sites": [["Eu", "2i", 0.0727, 0.454, 0.3115], ["Eu", "2i", 0.2537, 0.2396, 0.0007], ["Eu", "2i", 0.3944, 0.7654, 0.3648], ["Ge", "2i", 0.0574, 0.0186, 0.6839], ["Ge", "2i", 0.2707, 0.7801, 0.9699], ["Ge", "2i", 0.411, 0.6602, 0.6954], ["S", "2i", 0.0467, 0.7162, 0.4275], ["S", "2i", 0.108, 0.5941, 0.039], ["S", "2i", 0.141, 0.0438, 0.8523], ["S", "2i", 0.1441, 0.1259, 0.2683], ["S", "2i", 0.2749, 0.451, 0.7356], ["S", "2i", 0.2925, 0.9268, 0.5782], ["S", "2i", 0.3752, 0.3905, 0.4315], ["S", "2i", 0.3814, 0.8452, 0.1003], ["S", "2i", 0.4996, 0.6835, 0.86]], "relaxed_in": "r²SCAN+rVV10", "starting_structure": "a calculated one from the Materials Project"}, "values": {"electron_mass_mₑ": 1.7, "electron_masses_by_direction_mₑ": {"at 8° from [1−10]": 1.0, "at 16° from [110]": 1.9, "at 18° from the normal to the ab plane": 4.7}, "electron_density_of_states_mass_mₑ": 1.6, "effective_density_of_conduction_states_at_300_K_per_cm3": 5.3e+19, "conduction_bottom_at": "zone-boundary point k = (0.5, 0.5, 0.5)", "distance_to_the_next_conduction_band_of_its_spin_eV": 0.0, "distance_to_the_conduction_bottom_of_the_other_spin_eV": 0.08, "hole_mass_mₑ": "over 50", "hole_masses_by_direction_mₑ": {"at 18° from c": "over 50", "at 19° from [11−1]": "over 50", "at 14° from [1−10]": "over 50"}, "hole_density_of_states_mass_mₑ": 15, "effective_density_of_valence_states_at_300_K_per_cm3": 1.5e+21, "valence_top_at": "Γ", "distance_to_the_next_valence_band_of_its_spin_eV": 0.0, "distance_to_the_valence_top_of_the_other_spin_eV": 2.38}, "ground_state": {"method": "r²SCAN+rVV10", "program": "dft", "energy_above_hull_meV_per_atom": 6, "magnetic_order": "ferromagnetic", "kind_of_order_is_decided_in_this_method": false}, "notes_on_the_results": {"notes": ["Holes, whose edge lies at Γ: 71 mₑ at 18° from c, 120 at 19° from [11−1] and 140 at 14° from [1−10], with a harmonic mean of 100. Their density-of-states mass, that of one band with both spins which would hold as many carriers as all their valleys do, is 15.4 mₑ. At the edge's own wavevector, the next band of its spin lies 0.04 eV lower. Among the states within 0.1 eV of the edge, that vertical distance falls to zero. The other spin's edge lies about 2.38 eV lower.", "The gap of these bands, 0.32 eV, is well under HSE06's, 1.84, so their edges may be other states than the real ones, or have other shapes.", "The remaining notes are on the crystal's structure and ground state.", "The magnetic order is undecided, since the lowest states are too close to rank with confidence.", "The gap depends on the order: in r²SCAN+rVV10 and on the same k-points, another state, with opposed spins and no net moment, has a gap that is 0.05 eV wider."]}, "run_times": {"this_property": ["r²SCAN+rVV10 single point with band energies, 8 runs (30 atoms, 60 k-points, spin-polarised): from 80 s (bands at 14 k-points) to 5.0 min (bands at 160 k-points) on 16 vCPUs (AMD EPYC), summing to 30 min.", "BoltzTraP2, band interpolation and Boltzmann transport (30 atoms, 49 bands, 574 irreducible k-points): 40 s on 4 vCPUs (AMD EPYC).", "Together these used 8.0 vCPU-hours."]}}